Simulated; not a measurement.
{"molecule": "ZnEt2(OMe2)", "what": "The cross section and rate for the ionisation of (dimethyl ether)diethylzinc by electrons, with its polarisability, in the gas", "formula": "C6H16OZn", "ligands": {"Et": "ethyl", "OMe2": "dimethyl ether"}, "about": "Each species is calculated as one molecule in vacuum, in its lowest form found. Molecules are chosen to fill series, and some have never been made.", "series": ["The ions of Zn(OMe2)X2, in the gas", "The ions of ZnEt2L (L neutral), in the gas"], "method": {"structure": "The lowest form found of the neutral, a singlet, from starts that the learned potential OrbMol-v2 proposed. It was relaxed in ωB97X-D3(BJ), in PySCF.", "cross_section": "The binary-encounter-Bethe (BEB) model of Kim and Rudd (Phys. Rev. A 50, 3954), a formula with no fitted constant, on the binding and kinetic energies of Hartree–Fock orbitals from PySCF 2.15.1. Those are in def2-TZVP. The level with the largest share (100%) of the orbital that ωB97X-D3(BJ)'s ion lacks is moved to ωB97M-V's vertical ionisation energy, as is any that lies above that, and the others keep Hartree–Fock's energies, which are often too deep. The rates depend strongly on those levels, so they're rougher than the peak. It's the total over all the ions that a collision gives, but leaves out excitation followed by autoionisation. Orbitals of like energies are listed together. Atoms beyond Ne have that basis uncontracted, and SBKJC core potentials, after Huo and Kim (Chem. Phys. Lett. 319, 576). Ionisation from those cores is left out.", "on_G₀W₀'s_levels": "The same sum, on ωB97X-D3(BJ)'s orbitals in that basis, with their binding energies from PySCF's G₀W₀ (density-fitted, by analytic continuation), and with no level moved. Each estimates a band of the photoelectron spectrum, without spin–orbit coupling, though beyond about 20 eV a real band often breaks up into satellites. Levels that DFT puts deeper than 40 eV only keep DFT's energies, and are marked so. A level's make-up is Löwdin's, in the free atoms' orbitals.", "dipole_and_polarisability": "ωB97M-V without its VV10 term, in PySCF, with all electrons in x2c-TZVPPall and diffuse functions. The polarisability is the electronic part alone, from the dipole in small static fields."}, "checks_against_measurements": ["On 13 measured peak cross sections of main-group molecules (etchants, CO2 and halides of Si, Ga, Ge and Sn), BEB on Hartree–Fock's levels is off by a mean of 1.54 Å² (20.6%), and it misses the limits that were set beforehand (20% in values, 50% in their differences, and 85% of those with the right sign). Its mean signed error is -9.8%, and its largest is 3.71 Å². Its differences between related molecules are 38% off, and 10 of the 11 that are clearly not zero have the right sign. On those 13, BEB on G₀W₀'s levels is off by 22.7%, and misses the limits too. On 7 more (alcohols, oxides of nitrogen and C2H2), which are too few to judge, the two are off by 12.5% and 20.6%, or 16.1% and 19.5% with a rough value for SiMe4.", "The rates, and the cross sections away from the peak, aren't checked.", "On 240 measured photoelectron bands up to 20 eV, of 50 small closed-shell molecules with no metal (matched in order), G₀W₀ is off by a mean of 0.24 eV (1.6%) and at most 1.0 eV, which passes the limit of 3% that was set beforehand. On 58 measured first bands of closed shells, many with heavy atoms, G₀W₀ is off by a mean of 0.15 eV (1.3%) and at most 0.5 eV, which passes the limit of 3% that was set beforehand. Radicals' aren't checked.", "On 16 measured polarisabilities (of hydrides, halides, three metallocenes and OsO4), ωB97M-V is off by a mean of 0.31 Å³ (3.6%), which passes the limit of 6% that was set beforehand, as do its trends. It had no case like this one, so this counts as unchecked."], "vertical_ionisation_energy_eV": {"ωB97M-V": 8.15, "PBE0-D3(BJ)": 7.84, "r²SCAN-D4": 7.71, "B2GP-PLYP-D3(BJ)": 8.02}, "Hartree–Fock_orbitals_[binding_eV,kinetic_eV,electrons]": [[8.7, 33.1, 2, "moved to the ionisation energy"], [10.2, 37.4, 2], [12.4, 29.8, 4], [12.4, 51.0, 2], [13.0, 33.2, 4], [14.0, 47.1, 2], [14.8, 26.4, 2], [14.8, 30.7, 4], [15.5, 27.7, 6], [18.0, 45.2, 2], [18.5, 49.0, 2], [18.6, 38.3, 2], [19.7, 241.7, 2], [20.3, 291.6, 8], [21.6, 43.0, 2], [22.0, 70.4, 2], [24.4, 42.3, 2], [26.6, 35.6, 4], [27.0, 39.7, 2], [38.2, 68.1, 2], [104.8, 151.2, 6], [157.1, 79.2, 2], [305.3, 436.0, 12], [560.3, 794.4, 2]], "BEB_cross_section_Å²": {"10 eV": 0.397, "12 eV": 1.02, "15 eV": 2.79, "20 eV": 7.24, "30 eV": 14.1, "50 eV": 20.0, "70 eV": 21.5, "100 eV": 21.1, "200 eV": 17.2, "500 eV": 10.5, "1000 eV": 6.47}, "its_peak": {"eV": 78, "Å²": 21.5}, "BEB_rate_coefficient_for_Maxwellian_electrons_m³_per_s": {"kT = 2 eV": {"value": 6.2e-16, "with_the_methods'_highest_and_lowest_ionisation_energies": [6.2e-16, 7.6e-16]}, "kT = 3 eV": {"value": 4.4e-15, "with_the_methods'_highest_and_lowest_ionisation_energies": [4.4e-15, 4.9e-15]}, "kT = 5 eV": {"value": 2.7e-14, "with_the_methods'_highest_and_lowest_ionisation_energies": [2.7e-14, 2.9e-14]}, "kT = 10 eV": {"value": 1.4e-13, "with_the_methods'_highest_and_lowest_ionisation_energies": [1.4e-13, 1.5e-13]}}, "on_G₀W₀'s_levels": {"G₀W₀_levels_[binding_eV,kinetic_eV,electrons,make-up]": [[8.3, 34.8, 2, "80% C 2p"], [9.7, 47.5, 2, "50% C 2p, 24% Zn 4s"], [11.0, 56.9, 2, "67% O 2p, 22% H 1s"], [11.8, 33.1, 4, "50% C 2p, 47% H 1s"], [12.1, 41.4, 2, "75% C 2p"], [12.2, 34.7, 2, "75% C 2p, 22% H 1s"], [12.9, 56.1, 2, "38% O 2p, 27% C 2p"], [13.9, 34.5, 2, "58% C 2p, 35% H 1s"], [13.9, 51.5, 2, "55% C 2p, 27% H 1s"], [14.0, 26.5, 2, "65% C 2p, 30% H 1s"], [14.4, 37.5, 2, "60% C 2p, 32% H 1s"], [14.5, 57.7, 2, "54% C 2p, 30% H 1s"], [14.8, 31.8, 2, "59% C 2p, 35% H 1s"], [15.6, 251.4, 2, "83% Zn 3d"], [15.6, 275.4, 8, "90% Zn 3d"], [16.9, 36.7, 2, "47% C 2p, 28% O 2p"], [17.0, 48.8, 4, "40% C 2p, 32% O 2p"], [19.3, 35.2, 2, "39% C 2s, 37% H 1s"], [19.5, 41.8, 2, "38% C 2s, 34% H 1s"], [21.8, 42.8, 2, "36% H 1s, 33% C 2s"], [23.2, 35.7, 4, "60% C 2s, 30% H 1s"], [24.1, 41.6, 2, "47% C 2s, 28% H 1s"], [32.6, 68.2, 2, "60% O 2s"], [89.2, 150.6, 6, "100% Zn 3p", "DFT's"], [136.5, 78.8, 2, "99% Zn 3s", "DFT's"], [279.5, 435.6, 12, "99% C 1s", "DFT's"], [523.9, 793.8, 2, "100% O 1s", "DFT's"]], "BEB_cross_section_Å²": {"10 eV": 0.368, "12 eV": 1.09, "15 eV": 3.42, "20 eV": 8.35, "30 eV": 15.8, "50 eV": 22.1, "70 eV": 23.6, "100 eV": 23.3, "200 eV": 19.1, "500 eV": 11.6, "1000 eV": 7.23}, "its_peak": {"eV": 78, "Å²": 23.7}, "BEB_rate_coefficient_for_Maxwellian_electrons_m³_per_s": {"kT = 2 eV": 6.8e-16, "kT = 3 eV": 5e-15, "kT = 5 eV": 3.1e-14, "kT = 10 eV": 1.6e-13}, "agreement": "Its first level, at 8.29 eV, is 2% above ωB97M-V's vertical ionisation energy. Its peak is 10% above that on Hartree–Fock's levels, and its rate at kT = 3 eV is 13% above theirs."}, "in_ωB97M-V": {"dipole_moment_D": 2.93, "mean_polarisability_Å³": 16.4}, "atoms_in_ωB97X-D3(BJ)_Å": "Zn 0.000 0.000 0.000; C -0.733 -2.248 1.772; C -0.391 -0.749 1.781; H -0.925 -2.650 2.783; H -1.636 -2.455 1.171; H 0.077 -2.856 1.335; H -1.228 -0.185 2.230; H 0.466 -0.566 2.457; C 1.248 1.879 -1.908; C -0.016 1.034 -1.677; H 1.226 2.431 -2.866; H 2.163 1.263 -1.916; H 1.386 2.630 -1.112; H -0.169 0.351 -2.534; H -0.902 1.694 -1.683; C 2.314 -1.641 -1.804; O 1.889 -1.339 -0.486; C 2.708 -1.927 0.509; H 1.622 -1.143 -2.495; H 2.292 -2.732 -1.981; H 3.339 -1.268 -1.981; H 2.700 -3.029 0.423; H 2.299 -1.637 1.485; H 3.749 -1.566 0.422", "run_times": ["ωB97X-D3(BJ) relaxations of a neutral species, with its vibrations, and its single points in four functionals and with spin–orbit coupling, and its ions at that structure, its Hartree–Fock orbitals and its dipole in small fields, in PySCF (24 atoms): 733 s on 8 vCPUs (AMD EPYC).", "ωB97X-D3(BJ) single points of a neutral and its cation, with the neutral's Hartree–Fock orbitals and G0W0 levels, in PySCF (24 atoms): 150 s on 8 vCPUs (AMD EPYC)."]}